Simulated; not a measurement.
{"fragment": "I", "formula": "I", "covered_by": "O*, 23 in the cell, or 17.0 a nm²", "face": "Mo₃Si(110)", "about": "Part of a network of reactions for the thermal atomic layer deposition of Mo3Si on itself. The slab was cut from the crystal at rev-vdW-DF2's lattice (a = 4.891 Å), and is 6.7 Å thick, with its lowest 44% of atoms held and Si outermost. In rev-vdW-DF2 it had the lowest surface energy of 15 endings of 5 low-index faces that aren't polar, each in its smallest cell, at chemical potentials midway between those of the film's equilibria with its two neighbouring solids. In rev-vdW-DF2's tests of this slab with Cl, CO and an adatom, a finer k-mesh than the energies' moved an energy of adsorption by up to 0.008 eV (0.5%), a wider cell (where the site was the same) by 0.005 eV (0.3%), and more held layers by 0.05 eV (3.1%), where the percentages are of those energies' mean size.", "method": "Plane-wave PAW DFT in our DFT code. rev-vdW-DF2 made the structures and vibrations, from starts that learned potentials proposed, and r²SCAN+rVV10, optB88-vdW and RPBE are single points on those structures. optB88-vdW is close kin to rev-vdW-DF2, so their agreement shows little. RPBE has no dispersion, so it binds large fragments too weakly, to the slab and to each other. A star marks what is adsorbed. Energies are electronic, with no zero-point energy unless they say so. PET-MAD ran with D3 dispersion. The slab is Mo48Si24, with its lowest 32 atoms held, in a cell of 1.35 nm² by 22.5 Å, with a dipole correction. Its k-mesh is 2×2 shifted for structures and 3×3 shifted for energies, which are extrapolated from a Gaussian smearing of 0.2 eV. Each energy had a search for lower electronic states. rev-vdW-DF2's also tested for a magnet, and the other methods have spin only where it found one. In a bond or a structure the slab's atoms are marked (s) and the layer's (l), and z is from the slab's highest atom under the layer alone. Atoms count as bonded within 1.22 times the sum of their covalent radii plus 0.1 Å, and hollows of different stacking aren't told apart. Wavenumbers are with the slab held still, so by the reduced mass the stretch of a bond to one of its atoms is too low, by up to about half where that atom is much the lighter. The layer is held still too, so the stretch of a heavy atom's bond to one of its light atoms can be several times too low. The layer's copies are spectators, and whatever the equation names is added to them. Every structure has that same count, which stay whole on the slab but are arranged anew, and its energy is taken against the layer alone, as its own search arranged it, which needn't be the lowest way. What is added can squeeze the spectators into the rest of a small cell, which can cost more than on a wide face at this coverage. Only a metal atom that is added, bare or in a complex, may bond to spectators, and not if one of its ligands is their like. Any other bond to one counts as another species, and so as another step. Whether such a layer would form, or last at a process's temperature, isn't tested here.", "the_layer_alone_in_rev-vdW-DF2": {"copies_by_their_bonds": {"O to 2 Mo and 1 Si": 15, "O to 1 Mo and 1 Si": 3, "O to 2 Si": 2, "O to 1 Mo and 2 Si": 1, "O to 4 Mo and 1 Si": 1, "O to 3 Mo and 1 Si": 1}, "copies_under_a_slab_atom": 3, "it_rebuilds_the_face": "It moves atoms of the slab by up to about 1.2 Å."}, "known_errors": ["Against 9 binding energies of H, O and small molecules on Ru, Rh and Ir, derived from measurements, the mean absolute error was 0.33 eV (29% of the mean size) in rev-vdW-DF2, 0.49 (43%) in r²SCAN+rVV10, 0.33 (29%) in optB88-vdW and 0.29 (25%) in RPBE. In rev-vdW-DF2, all of them were too strong. RPBE's error is mostly that of NH₃ and two alkanes, which it binds too weakly or not at all. In rev-vdW-DF2, 7 differences between them of over 0.2 eV (0.61 on average) were 25% off, and 100% had the right sign. So rev-vdW-DF2 missed our pass mark (0.2 eV and 25%, with differences under 50% off and 85% right in sign). Trends between faces are barely tested. No measured case had a halogen, a precursor or a large ligand, or was on Mo or a compound.", "That check is of clean faces. Among spectators only two values were checked, water's binding among O on Ru and CO's barrier to burning among O on Rh (with 0.44 of a layer, against the measured 0.5), and the mean absolute error was 0.18 eV (20% of the mean size) in rev-vdW-DF2, 0.33 (37%) in r²SCAN+rVV10, 0.18 (21%) in optB88-vdW and 0.27 (30%) in RPBE. These are too few for a pass.", "A lower arrangement may exist. A fragment that is no step's reactant has seldom had such a start.", "Of 161 random states and tops on covered faces, a search twice as long from another seed found one lower by over 0.1 eV for 29 (18%), by 1.12 eV at most, and only a higher one for 25. It found one for 1 of the 2 that had none.", "In 14 random cases with no spin in the narrower cells, VASP's r²SCAN+rVV10 gave the saddles' heights over their two ends within 0.008 eV of this program's on average (1.0% of their mean size), and 0.04 eV at worst."], "search": "The learned potential PET-MAD relaxed 120 starts, and then 64 changes to the lowest. Some were set aside, as two spectators came within bonding distance (47 starts); one of the slab's atoms left its site (18 starts); it bonded to a spectator (1 start). Another learned potential relaxed the lowest again. DFT relaxed 4 of the proposed structures.", "reaction": "I(g) → I*", "its_energy_eV": {"covered": {"r²SCAN+rVV10": -3.75, "RPBE": -3.01, "signs": "agree"}, "clean": {"rev-vdW-DF2": -2.56, "r²SCAN+rVV10": -2.55, "optB88-vdW": -2.55, "RPBE": -2.02}}, "rise_from_the_clean_face_eV": {"r²SCAN+rVV10": -1.19, "optB88-vdW": -0.8, "RPBE": -0.99, "signs": "agree"}, "in_rev-vdW-DF2": {"bonded": "I to 1 Si", "bonded_on_the_clean_face": "I to 1 Mo and 1 Si", "bonds_to_the_slab_Å": {"I1–Si(s)": [2.38]}, "bader_charge_e": -0.47, "work_function_eV": {"the_layer_alone": 6.01, "with_it": 5.63}, "to_the_nearest_spectators_Å": ["I1–O(l) 3.39", "I1–O(l) 3.43", "I1–O(l) 3.44"], "structure_Å": "I1 0.00 0.00 2.62; Si(s) -0.28 -1.00 0.48; O(l) -1.84 -0.92 -0.07; O(l) 0.26 -2.60 0.40; O(l) 0.65 -0.43 -0.73"}, "notes_on_the_results": {"doubts": ["I*, with the layer, moves an atom of the slab by about 1.63 Å, so it doesn't simply lie on the face as that was cut.", "In rev-vdW-DF2 1 of 4 starts of I* didn't stay as they were. The lowest of those moved an atom of the surface by 1.9 Å, 0.27 eV above the given state."]}, "run_times": ["a search for a fragment's layers with the learned potential PET-MAD (104 atoms): 3,660 s on 16 vCPUs (AMD EPYC).", "anneals by molecular dynamics, and relaxations with a learned potential, and not DFT (95 atoms): 125 s on one shared H100.", "relaxations with a learned potential, and not DFT, 2 runs (95 to 96 atoms): 1 to 3 s each on one shared H100.", "rev-vdW-DF2 relaxation of a slab in our DFT code, 9 runs (95 to 96 atoms): 70 to 180 s each on 16 vCPUs (AMD EPYC, Intel Xeon).", "rev-vdW-DF2 single point on a slab in our DFT code, with a search for lower electronic states, 5 runs (95 to 96 atoms): 25 to 708 s each on 16 vCPUs (AMD EPYC, Intel Xeon).", "a search for a fragment's poses with the learned potential PET-MAD (73 atoms): 72 s on 16 vCPUs (AMD EPYC).", "a search for a fragment's poses among spectators with the learned potential PET-MAD (96 atoms): 970 s on 16 vCPUs (AMD EPYC).", "r²SCAN+rVV10 single point on a slab in our DFT code, with a search for lower electronic states, 3 runs (95 to 96 atoms): 169 to 438 s each on 16 vCPUs (AMD EPYC, Intel Xeon).", "optB88-vdW single point on a slab in our DFT code, with a search for lower electronic states, 3 runs (95 to 96 atoms): 55 to 61 s each on 16 vCPUs (AMD EPYC).", "RPBE single point on a slab in our DFT code, with a search for lower electronic states, 3 runs (95 to 96 atoms): 39 to 73 s each on 16 vCPUs (AMD EPYC, Intel Xeon).", "rev-vdW-DF2 force constants of an adsorbate by finite differences in our DFT code (96 atoms): 290 s on 16 vCPUs (Intel Xeon)."]}